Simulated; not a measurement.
{"formula": "Sc5BS4", "space_group": "I4/m", "property": "band gap", "method": {"name": "HSE06, without phonons or spin–orbit coupling", "program": "dft", "known_error": "In our tests HSE06 closed several narrow gaps, of up to 0.3 eV, and an optical one of 0.75 eV. A zero can also be false where the real crystal has a lower symmetry."}, "notes": ["The calculation keeps the crystal's symmetry, so it could miss a gap that needs orbitals or charges to order, or atoms to pair."], "structure": {"cell": {"a": 8.187, "c": 5.157}, "sites": [["Sc", "2a", 0, 0, 0], ["Sc", "8h", 0.2251, 0.4082, 0], ["B", "2b", 0, 0, 0.5], ["S", "8h", 0.0957, 0.6973, 0]], "relaxed_in": "r²SCAN", "starting_structure": "a calculated one from the Alexandria database"}, "values": {"band_gap_eV": 0.0}, "ground_state": {"method": "r²SCAN", "program": "dft", "energy_above_hull_meV_per_atom": 14, "band_gap_eV": 0.0, "magnetic_order": "none"}, "run_times": {"this_property": ["HSE06 single point with band energies (10 atoms, 6×6×6 k-mesh, bands at 5 k-points): 33 s on 16 vCPUs (AMD EPYC)."]}}